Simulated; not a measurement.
{"subject": "A step of wet etching: the Si–O bond of Si(NHSiH₃)(OSiH₃)(OH)–OSiH₃, attacked in water by water, with 3 further water molecules", "context": "The cluster is a free molecule that stands for one site of silicon oxynitride, with no lattice to hold it. The etchant is met in rinses and every aqueous bath. Clusters and etchants are crossed systematically, so this needn't be a workable etch, and one step's rate isn't a film's etch rate.", "cluster_smiles": "O[Si:1](N[SiH3])(O[SiH3])[O:2][SiH3]", "etchant_smiles": "[OH2:3]", "numbered_atoms": "1 is the centre, 2 leaves it, and 3 or an atom like it attacks. Protons on N, O, S and halogens are free to move, so the names are of the starting forms.", "total_charge": 0, "method": {"search": "A learned potential (OrbMol-v2), with a correction for the solvent that we fitted to DFT, searched at random for the complexes, intermediates and saddles, with protons passing directly or by way of the other molecules. It kept only paths on which the named etchant breaks the named bond, though a water may bind the centre too, and which leave the cluster's other bonds whole. So an attack by another of the molecules, on another bond or on a capping group may be faster. Most of that search ran on a quicker network that we taught to copy the potential, which then refined the lowest. All structures are closed shells, so no path by way of radicals, or of the solid's own electrons and holes, was searched.", "structures_and_vibrations": "B3LYP-D4 in PySCF, in a C-PCM continuum of water with SMD's radii (but at least 2 Å for metals), then converged the lowest candidates, followed each saddle downhill to both its ends by relaxations in short steps, and gave the vibrations, by differences of its forces. Its basis is def2-SVP on H to F, and def2-TZVP on heavier atoms without the main groups' f functions, with diffuse functions on N, chalcogens and halogens. Every structure, vibration and energy here is from DFT or beyond. ", "energies": "Final energies are single points by PySCF, in the def2-TZVPD basis with density fitting, in SMD's continuum of water at 25 °C, with SMD18's radii for Br and I and at least 2 Å for each metal. Elements past Kr have def2's scalar-relativistic core potentials, and there is no other relativity, no spin–orbit coupling and no counterpoise correction. The second continuum is C-PCM, with 1.2 times the van der Waals radii (1.32 Å for H, and at least 2.4 Å for metals) and no surface tensions. The values in a vacuum are on the same structures. There most ions with two or more negative charges don't bind their last electrons, which only the basis holds in. CCSD(T) is a composite estimate of its basis limit in a vacuum, with ωB97M-V's solvation energy added: Hartree–Fock in quadruple zeta, MP2's correlation extrapolated from triple and quadruple zeta (both by PySCF), and Psi4's DLPNO-CCSD(T) less its local MP2 in triple zeta, with its normal cut-offs, but for a tight one on pairs and looser ones on triples. The bases are jun-cc-pV(n+d)Z for H, B to F and Al to Cl, cc-pwCVnZ for the d block, and aug-cc-pwCVnZ less its highest diffuse shell for the heavier p block, with core potentials from Cu on. The d block's outer cores and the heavier p block's d shells are correlated, and other cores are frozen. On 14 small reactions of ours, the local approximation was 0.014 eV (0.6% of their mean size) from canonical CCSD(T) on average, and at most 0.04 eV (3%), and bound every complex a little too weakly.", "charges_and_bond_orders": "Charges, Wiberg's bond orders (both in intrinsic atomic orbitals) and frontier levels are ωB97M-V's in SMD. Atoms are numbered by their lines in that point's own structure, and angles are in degrees.", "free_energies": "A free energy adds to each method's energy the zero-point and thermal terms of a rigid rotor and harmonic oscillator, with Grimme's free-rotor entropy for soft modes, at 1 mol/L. Each state is the lowest arrangement that was found for it, with no symmetry number or entropy of conformers, so values are for one bond. Changes of conformer and of hydrogen bonds, the moves of protons away from an intermediate's centre or within the reactants' and products' complexes, and a metal's uptake of water are all taken to be fast.", "barriers_and_rates": "The barrier is the largest rise in free energy along the path, from the separate reactants, their complex, or any intermediate that is reached before that rise's top. B3LYP-D4, with estimated thermal terms, judges which minima off the path are so reached. But where such a minimum seemed deep enough to raise the barrier, and its way in lay within about 30 kJ/mol of that top, ωB97M-V at 25 °C settles it for all methods. Every method's barrier is along the path that is lowest by ωB97M-V, which needn't be its own lowest. Rates are Eyring's, with no tunnelling or recrossing. The continuum is that of pure water at 25 °C at every temperature, which is a rough stand-in for a hot or concentrated bath, and its own entropy is counted in the energy. Bringing molecules together costs a gas's entropy here, so a barrier from the separate reactants probably grows too fast with temperature, by roughly 15 kJ/mol in 100 K, and these rates give no reliable activation energy."}, "known_errors": "These calculations missed their check against measurements, in every method. On 31 measured rates of molecules in water, ωB97M-V's barriers are 13 kJ/mol (17%) off on average, which is over a hundredfold in rate. It orders 49 of 53 clearly different pairs of molecules' rates rightly, but its differences are about as far off as the measured ones are large. Against 19 etch rates of Si, Ge and their compounds, each taken as one site's barrier, it's 27 kJ/mol (30%) off, and orders only 16 of 21 clear pairs rightly, so it doesn't predict selectivities. Its 22 activation energies are 30 kJ/mol (51%) too low on average. No molecule tested an oxidation, fluoride's attack on Si, or any bond of Si or Ge but Si–O, and nothing tested HfO₂, ZrO₂, a low-k film or any III–V compound but AlN. For Si–O bonds, ωB97M-V's barriers are 13 kJ/mol (19%) too high on average for four methylsiloxanes with H₃O⁺ and OH⁻, but 30 (30%) too low against six etch rates of silica. In our own tests, three new searches in place of the one, with an earlier and less thorough way of following them up, moved 102 barriers by 4 kJ/mol (6%) on average, 13 of them by over 10, and by at most 26. Converging and vibrating the structures again in a triple-zeta basis on every atom moved 21 smaller cases' barriers by 1.2 kJ/mol (1.4%) on average, and by at most 4. The forces leave out the grid's response. Adding it, on a finer grid, moved 34 structures' free energies by 0.3 kJ/mol on average (0.4% of a typical barrier), and by at most 3.", "separate_reactants": {"about": "The zero of every level is the cluster alone at 1 mol/L, and the etchant together with its waters at 13.8 mol/L, which is pure water's 55.3 shared among such clusters, each in the continuum.", "cluster": {"centre": "Si2", "centre's_charge": 1.91, "centre's_neighbours": [{"atoms": "Si2–O7", "group": "O(Si), which leaves", "length_ang": 1.63, "bond_order": 0.72, "charge": -1.02, "hydrogen_bonds_accepted": 0}, {"atoms": "Si2–O1", "group": "OH", "length_ang": 1.638, "bond_order": 0.76, "charge": -0.9, "hydrogen_bonds_accepted": 0, "angle_from_the_leaving_atom": 103}, {"atoms": "Si2–N3", "group": "NH(Si)", "length_ang": 1.701, "bond_order": 0.78, "charge": -1.21, "hydrogen_bonds_accepted": 0, "angle_from_the_leaving_atom": 114}, {"atoms": "Si2–O5", "group": "O(Si)", "length_ang": 1.63, "bond_order": 0.71, "charge": -1.02, "hydrogen_bonds_accepted": 0, "angle_from_the_leaving_atom": 109}], "highest_filled_eV": -9.947, "lowest_empty_eV": 0.745}, "etchant_with_its_waters": {"molecules": "4 H₂O", "highest_filled_eV": -11.552}}, "mechanism": "associative: the centre takes a new group, and the bond breaks afterwards", "lowest_path_found": [{"point": "the reactants' complex", "molecules": "Si₄H₁₁NO₃ + 4 H₂O", "free_energy_at_25_C_kJ_per_mol": {"ωB97M-V": 13.1, "PBE0-D3(BJ)": 9.5, "r²SCAN-D4": 8.9, "LC-ωPBE-D3(BJ)": 13.7, "ωB97M-V in C-PCM": 11.7}, "energy_without_thermal_terms_by_ωB97M-V_kJ_per_mol": -33.4, "centre": "Si2", "centre's_charge": 1.89, "centre's_neighbours": [{"atoms": "Si2–O7", "group": "O(Si), which leaves", "length_ang": 1.63, "bond_order": 0.72, "charge": -1.01, "hydrogen_bonds_accepted": 0}, {"atoms": "Si2–O1", "group": "OH", "length_ang": 1.636, "bond_order": 0.76, "charge": -0.9, "hydrogen_bonds_accepted": 1, "angle_from_the_leaving_atom": 111}, {"atoms": "Si2–N3", "group": "NH(Si)", "length_ang": 1.701, "bond_order": 0.78, "charge": -1.21, "hydrogen_bonds_accepted": 0, "angle_from_the_leaving_atom": 107}, {"atoms": "Si2–O5", "group": "O(Si)", "length_ang": 1.634, "bond_order": 0.72, "charge": -1.01, "hydrogen_bonds_accepted": 0, "angle_from_the_leaving_atom": 109}]}, {"point": "saddle 1", "what": "Between the two ends of its descents, Si2–O12 forms.", "unstable_mode_per_cm": "92i", "that_mode_mostly_changes": ["Si2–O12"], "free_energy_at_25_C_kJ_per_mol": {"ωB97M-V": 45.6, "PBE0-D3(BJ)": 50.3, "r²SCAN-D4": 45.6, "LC-ωPBE-D3(BJ)": 48.5, "ωB97M-V in C-PCM": 49.4}, "energy_without_thermal_terms_by_ωB97M-V_kJ_per_mol": -7.6, "note": "By ωB97M-V, with the thermal terms, it lies under a neighbouring minimum, and so is no barrier from that side.", "centre": "Si2", "centre's_charge": 1.84, "centre's_neighbours": [{"atoms": "Si2–O7", "group": "O(Si), which leaves", "length_ang": 1.647, "bond_order": 0.69, "charge": -1.01, "hydrogen_bonds_accepted": 0}, {"atoms": "Si2–O1", "group": "OH", "length_ang": 1.654, "bond_order": 0.74, "charge": -0.89, "hydrogen_bonds_accepted": 0, "angle_from_the_leaving_atom": 116}, {"atoms": "Si2–N3", "group": "NH(Si)", "length_ang": 1.727, "bond_order": 0.75, "charge": -1.17, "hydrogen_bonds_accepted": 1, "angle_from_the_leaving_atom": 118}, {"atoms": "Si2–O5", "group": "O(Si)", "length_ang": 1.682, "bond_order": 0.61, "charge": -1.02, "hydrogen_bonds_accepted": 0, "angle_from_the_leaving_atom": 100}, {"atoms": "Si2–O12", "group": "OH₂", "length_ang": 2.271, "bond_order": 0.23, "charge": -0.75, "hydrogen_bonds_accepted": 0, "angle_from_the_leaving_atom": 80}]}, {"point": "intermediate 1", "what": "an adduct", "molecules": "Si₄H₁₃NO₄ + 3 H₂O", "free_energy_at_25_C_kJ_per_mol": {"ωB97M-V": 45.9, "PBE0-D3(BJ)": 49.5, "r²SCAN-D4": 44.3, "LC-ωPBE-D3(BJ)": 47.2, "ωB97M-V in C-PCM": 50.9}, "energy_without_thermal_terms_by_ωB97M-V_kJ_per_mol": -11.8, "centre": "Si2", "centre's_charge": 1.82, "centre's_neighbours": [{"atoms": "Si2–O7", "group": "O(Si), which leaves", "length_ang": 1.661, "bond_order": 0.68, "charge": -1.02, "hydrogen_bonds_accepted": 0}, {"atoms": "Si2–O1", "group": "OH", "length_ang": 1.668, "bond_order": 0.72, "charge": -0.9, "hydrogen_bonds_accepted": 0, "angle_from_the_leaving_atom": 117}, {"atoms": "Si2–N3", "group": "NH(Si)", "length_ang": 1.738, "bond_order": 0.73, "charge": -1.17, "hydrogen_bonds_accepted": 1, "angle_from_the_leaving_atom": 120}, {"atoms": "Si2–O5", "group": "O(Si)", "length_ang": 1.714, "bond_order": 0.57, "charge": -1.02, "hydrogen_bonds_accepted": 0, "angle_from_the_leaving_atom": 96}, {"atoms": "Si2–O12", "group": "OH₂", "length_ang": 2.024, "bond_order": 0.34, "charge": -0.72, "hydrogen_bonds_accepted": 0, "angle_from_the_leaving_atom": 84}]}, {"point": "saddle 2", "what": "Between the two ends of its descents, H28 moves from O11 to O10.", "unstable_mode_per_cm": "510i", "that_mode_mostly_changes": ["O11–H28", "O10–H28"], "free_energy_at_25_C_kJ_per_mol": {"ωB97M-V": 78.0, "PBE0-D3(BJ)": 74.3, "r²SCAN-D4": 64.8, "LC-ωPBE-D3(BJ)": 75.3, "ωB97M-V in C-PCM": 84.7}, "energy_without_thermal_terms_by_ωB97M-V_kJ_per_mol": 22.1, "note": "By ωB97M-V, with the thermal terms, it lies under a neighbouring minimum, and so is no barrier from that side.", "centre": "Si2", "centre's_charge": 1.82, "centre's_neighbours": [{"atoms": "Si2–O7", "group": "O(Si), which leaves", "length_ang": 1.775, "bond_order": 0.52, "charge": -1.01, "hydrogen_bonds_accepted": 1}, {"atoms": "Si2–O1", "group": "OH", "length_ang": 1.683, "bond_order": 0.7, "charge": -0.89, "hydrogen_bonds_accepted": 0, "angle_from_the_leaving_atom": 89}, {"atoms": "Si2–N3", "group": "NH(Si)", "length_ang": 1.728, "bond_order": 0.76, "charge": -1.18, "hydrogen_bonds_accepted": 0, "angle_from_the_leaving_atom": 92}, {"atoms": "Si2–O5", "group": "O(Si)", "length_ang": 1.747, "bond_order": 0.55, "charge": -1.02, "hydrogen_bonds_accepted": 0, "angle_from_the_leaving_atom": 175}, {"atoms": "Si2–O11", "group": "OH₂", "length_ang": 1.77, "bond_order": 0.52, "charge": -0.76, "hydrogen_bonds_accepted": 0, "angle_from_the_leaving_atom": 87}], "other_changing_bonds": [{"atoms": "O10–H28", "length_ang": 1.213, "bond_order": 0.41}, {"atoms": "O11–H28", "length_ang": 1.203, "bond_order": 0.42}]}, {"point": "intermediate 2", "what": "an adduct", "molecules": "Si₄H₁₂NO₄⁻ + H₃O⁺ + 2 H₂O", "free_energy_at_25_C_kJ_per_mol": {"ωB97M-V": 82.7, "PBE0-D3(BJ)": 76.3, "r²SCAN-D4": 67.5, "LC-ωPBE-D3(BJ)": 81.0, "ωB97M-V in C-PCM": 91.6}, "energy_without_thermal_terms_by_ωB97M-V_kJ_per_mol": 9.4, "centre": "Si2", "centre's_charge": 1.81, "centre's_neighbours": [{"atoms": "Si2–O7", "group": "O(Si), which leaves", "length_ang": 1.794, "bond_order": 0.51, "charge": -1.01, "hydrogen_bonds_accepted": 1}, {"atoms": "Si2–O1", "group": "OH", "length_ang": 1.685, "bond_order": 0.7, "charge": -0.9, "hydrogen_bonds_accepted": 0, "angle_from_the_leaving_atom": 89}, {"atoms": "Si2–N3", "group": "NH(Si)", "length_ang": 1.781, "bond_order": 0.66, "charge": -1.14, "hydrogen_bonds_accepted": 1, "angle_from_the_leaving_atom": 90}, {"atoms": "Si2–O5", "group": "O(Si)", "length_ang": 1.756, "bond_order": 0.53, "charge": -1.02, "hydrogen_bonds_accepted": 0, "angle_from_the_leaving_atom": 179}, {"atoms": "Si2–O11", "group": "OH", "length_ang": 1.703, "bond_order": 0.65, "charge": -0.87, "hydrogen_bonds_accepted": 1, "angle_from_the_leaving_atom": 90}]}, {"point": "saddle 3", "what": "Between the two ends of its descents, H25 moves from O10 to O7.", "unstable_mode_per_cm": "589i", "that_mode_mostly_changes": ["O7–H25", "O10–H25"], "free_energy_at_25_C_kJ_per_mol": {"ωB97M-V": 79.0, "PBE0-D3(BJ)": 74.4, "r²SCAN-D4": 65.6, "LC-ωPBE-D3(BJ)": 77.0, "ωB97M-V in C-PCM": 82.2}, "energy_without_thermal_terms_by_ωB97M-V_kJ_per_mol": 18.0, "note": "By ωB97M-V, with the thermal terms, it lies under a neighbouring minimum, and so is no barrier from that side.", "centre": "Si2", "centre's_charge": 1.82, "centre's_neighbours": [{"atoms": "Si2–O7", "group": "O(Si), which leaves", "length_ang": 1.876, "bond_order": 0.42, "charge": -0.91, "hydrogen_bonds_accepted": 1}, {"atoms": "Si2–O1", "group": "OH", "length_ang": 1.679, "bond_order": 0.69, "charge": -0.89, "hydrogen_bonds_accepted": 0, "angle_from_the_leaving_atom": 85}, {"atoms": "Si2–N3", "group": "NH(Si)", "length_ang": 1.749, "bond_order": 0.71, "charge": -1.17, "hydrogen_bonds_accepted": 1, "angle_from_the_leaving_atom": 89}, {"atoms": "Si2–O5", "group": "O(Si)", "length_ang": 1.739, "bond_order": 0.56, "charge": -1.02, "hydrogen_bonds_accepted": 0, "angle_from_the_leaving_atom": 179}, {"atoms": "Si2–O9", "group": "OH", "length_ang": 1.691, "bond_order": 0.67, "charge": -0.87, "hydrogen_bonds_accepted": 1, "angle_from_the_leaving_atom": 86}], "other_changing_bonds": [{"atoms": "O7–H25", "length_ang": 1.215, "bond_order": 0.41}, {"atoms": "O10–H25", "length_ang": 1.204, "bond_order": 0.43}]}, {"point": "intermediate 3", "what": "an adduct", "molecules": "Si₄H₁₃NO₄ + 3 H₂O", "free_energy_at_25_C_kJ_per_mol": {"ωB97M-V": 73.0, "PBE0-D3(BJ)": 73.6, "r²SCAN-D4": 67.6, "LC-ωPBE-D3(BJ)": 73.8, "ωB97M-V in C-PCM": 74.7}, "energy_without_thermal_terms_by_ωB97M-V_kJ_per_mol": 9.8, "centre": "Si2", "centre's_charge": 1.83, "centre's_neighbours": [{"atoms": "Si2–O7", "group": "OH(Si), which leaves", "length_ang": 1.995, "bond_order": 0.33, "charge": -0.84, "hydrogen_bonds_accepted": 0}, {"atoms": "Si2–O1", "group": "OH", "length_ang": 1.669, "bond_order": 0.7, "charge": -0.89, "hydrogen_bonds_accepted": 0, "angle_from_the_leaving_atom": 82}, {"atoms": "Si2–N3", "group": "NH(Si)", "length_ang": 1.738, "bond_order": 0.73, "charge": -1.17, "hydrogen_bonds_accepted": 1, "angle_from_the_leaving_atom": 87}, {"atoms": "Si2–O5", "group": "O(Si)", "length_ang": 1.708, "bond_order": 0.6, "charge": -1.02, "hydrogen_bonds_accepted": 0, "angle_from_the_leaving_atom": 180}, {"atoms": "Si2–O9", "group": "OH", "length_ang": 1.679, "bond_order": 0.69, "charge": -0.87, "hydrogen_bonds_accepted": 1, "angle_from_the_leaving_atom": 84}]}, {"point": "saddle 4", "what": "Between the two ends of its descents, Si2–O7 breaks.", "unstable_mode_per_cm": "97i", "that_mode_mostly_changes": ["Si2–O7"], "free_energy_at_25_C_kJ_per_mol": {"ωB97M-V": 71.9, "PBE0-D3(BJ)": 75.4, "r²SCAN-D4": 69.0, "LC-ωPBE-D3(BJ)": 76.1, "ωB97M-V in C-PCM": 73.3}, "energy_without_thermal_terms_by_ωB97M-V_kJ_per_mol": 12.6, "note": "By ωB97M-V, with the thermal terms, it lies under a neighbouring minimum, and so is no barrier from that side.", "centre": "Si2", "centre's_charge": 1.85, "centre's_neighbours": [{"atoms": "Si2–O7", "group": "OH(Si), which leaves", "length_ang": 2.264, "bond_order": 0.2, "charge": -0.87, "hydrogen_bonds_accepted": 0}, {"atoms": "Si2–O1", "group": "OH", "length_ang": 1.655, "bond_order": 0.72, "charge": -0.89, "hydrogen_bonds_accepted": 0, "angle_from_the_leaving_atom": 78}, {"atoms": "Si2–N3", "group": "NH(Si)", "length_ang": 1.725, "bond_order": 0.75, "charge": -1.18, "hydrogen_bonds_accepted": 1, "angle_from_the_leaving_atom": 82}, {"atoms": "Si2–O5", "group": "O(Si)", "length_ang": 1.671, "bond_order": 0.65, "charge": -1.02, "hydrogen_bonds_accepted": 0, "angle_from_the_leaving_atom": 179}, {"atoms": "Si2–O9", "group": "OH", "length_ang": 1.666, "bond_order": 0.7, "charge": -0.87, "hydrogen_bonds_accepted": 1, "angle_from_the_leaving_atom": 80}]}, {"point": "the products' complex", "molecules": "Si₃H₉NO₃ + SiH₄O + 3 H₂O", "free_energy_at_25_C_kJ_per_mol": {"ωB97M-V": 28.6, "PBE0-D3(BJ)": 23.5, "r²SCAN-D4": 22.1, "LC-ωPBE-D3(BJ)": 29.7, "ωB97M-V in C-PCM": 29.4}, "energy_without_thermal_terms_by_ωB97M-V_kJ_per_mol": -25.0, "centre": "Si2", "centre's_charge": 1.88, "centre's_neighbours": [{"atoms": "Si2–O7", "group": "OH(Si), which leaves", "length_ang": 3.522, "bond_order": 0, "charge": -0.9, "hydrogen_bonds_accepted": 1}, {"atoms": "Si2–O1", "group": "OH", "length_ang": 1.632, "bond_order": 0.78, "charge": -0.93, "hydrogen_bonds_accepted": 0}, {"atoms": "Si2–N3", "group": "NH(Si)", "length_ang": 1.708, "bond_order": 0.78, "charge": -1.2, "hydrogen_bonds_accepted": 0}, {"atoms": "Si2–O5", "group": "O(Si)", "length_ang": 1.633, "bond_order": 0.71, "charge": -1.02, "hydrogen_bonds_accepted": 0}, {"atoms": "Si2–O11", "group": "OH", "length_ang": 1.648, "bond_order": 0.73, "charge": -0.9, "hydrogen_bonds_accepted": 1}]}], "barrier": {"at_25_C_kJ_per_mol": {"ωB97M-V": 82.7, "PBE0-D3(BJ)": 76.3, "r²SCAN-D4": 69.0, "LC-ωPBE-D3(BJ)": 81.0, "ωB97M-V in C-PCM": 91.6}, "range_over_the_methods_kJ_per_mol": 22.6, "that_range_as_percent_of_ωB97M-V's_barrier": 27, "by_ωB97M-V_it_runs": "from the separate reactants to intermediate 2", "its_parts_by_ωB97M-V_kJ_per_mol": {"energy_in_a_vacuum": 13.3, "the_continuum": -3.9, "zero_point_energy": 16.6, "thermal_enthalpy": -7.9, "minus_T_times_entropy": 64.5}, "the_same_rise_by_the_structures'_B3LYP-D4_kJ_per_mol": 89.0}, "rates": [{"celsius": 25, "barrier_by_ωB97M-V_kJ_per_mol": 82.7, "log10_of_the_rate_per_second_in_pure_water": {"ωB97M-V": -1.7, "PBE0-D3(BJ)": -0.6, "r²SCAN-D4": 0.7, "LC-ωPBE-D3(BJ)": -1.4, "ωB97M-V in C-PCM": -3.3}}, {"celsius": 80, "barrier_by_ωB97M-V_kJ_per_mol": 94.1, "log10_of_the_rate_per_second_in_pure_water": {"ωB97M-V": -1.1, "PBE0-D3(BJ)": -0.1, "r²SCAN-D4": 1.2, "LC-ωPBE-D3(BJ)": -0.8, "ωB97M-V in C-PCM": -2.4}}, {"celsius": 160, "barrier_by_ωB97M-V_kJ_per_mol": 110.8, "log10_of_the_rate_per_second_in_pure_water": {"ωB97M-V": -0.4, "PBE0-D3(BJ)": 0.4, "r²SCAN-D4": 1.4, "LC-ωPBE-D3(BJ)": -0.2, "ωB97M-V in C-PCM": -1.5}}], "net_reaction": {"about": "That bond's reaction with the neutral reagent, between separate molecules in the continuum with no explicit water, each at 1 mol/L but for water, which is pure. Against eight measured equilibria, ωB97M-V's net reactions are 28 kJ/mol (109%) too favourable for the four in which HF replaces a borate's OH, and 6 (47%) off on average for the rest.", "smiles": "O + O[Si](N[SiH3])(O[SiH3])O[SiH3] >> O[SiH3] + O[Si](O)(N[SiH3])O[SiH3]", "free_energy_at_25_C_kJ_per_mol": {"ωB97M-V": 4.2, "PBE0-D3(BJ)": 5.5, "r²SCAN-D4": 3.1, "LC-ωPBE-D3(BJ)": 7.7, "CCSD(T)": 6.0, "ωB97M-V in C-PCM": 4.1}, "energy_without_thermal_terms_by_ωB97M-V_kJ_per_mol": 21.9}, "other_saddles_or_held_points": {"about": "These are the structures' own B3LYP-D4 energies, with no thermal terms, above the reactants' complex. None is on the paths above.", "list": [{"between": ["intermediate 2", "an adduct"], "is_a_saddle": true, "energy_kJ_per_mol": 57.9, "changing_bonds_ang": ["N–H 1.40", "O–H 1.15"]}, {"between": ["the products' complex", "intermediate 2"], "is_a_saddle": true, "energy_kJ_per_mol": 66.5, "changing_bonds_ang": ["Si–O 1.91", "O–H 1.24", "O–H 1.19"]}, {"between": ["the reactants' complex", "intermediate 2"], "is_a_saddle": true, "energy_kJ_per_mol": 77.4, "changing_bonds_ang": ["Si–O 1.84", "O–H 1.56", "O–H 1.15", "O–H 1.02", "O–H 1.28"]}, {"between": ["the reactants' complex", "an adduct"], "is_a_saddle": true, "energy_kJ_per_mol": 78.6, "changing_bonds_ang": ["N–H 1.66", "O–H 1.03", "O–H 1.17", "O–H 1.57", "O–H 1.02", "O–H 1.25"]}, {"between": ["the products' complex", "intermediate 1"], "is_a_saddle": true, "energy_kJ_per_mol": 82.5, "changing_bonds_ang": ["Si–O 1.82", "O–H 1.56", "O–H 1.54", "O–H 1.02", "O–H 1.20", "O–H 1.02", "O–H 1.21"]}]}, "starts_in_the_search": 10208, "series": ["Si(OH)–OSiH₃, with OSiH₃ or NHSiH₃ on the centre, in which what changes is the number of NHSiH₃ groups on the centre", "Si(NHSiH₃)(OSiH₃)(OH)–OSiH₃ with each etchant"], "structures_ang": {"the separate cluster": ["O -2.642 -0.299 -0.688", "Si -1.043 -0.126 -0.378", "N -0.275 1.007 -1.388", "Si 0.816 2.270 -0.908", "O -0.769 0.400 1.140", "Si -0.181 0.034 2.635", "O -0.471 -1.644 -0.534", "Si 0.899 -2.505 -0.849", "H -3.190 0.500 -0.712", "H -0.459 0.936 -2.390", "H 0.129 3.364 -0.174", "H 1.883 1.741 -0.023", "H 1.424 2.828 -2.140", "H 0.655 1.166 3.096", "H 0.636 -1.202 2.563", "H -1.313 -0.168 3.570", "H 1.018 -2.733 -2.309", "H 0.794 -3.804 -0.147", "H 2.089 -1.764 -0.366"], "the reactants' complex": ["O 0.498 1.629 -0.558", "Si -0.221 0.224 -0.988", "N -0.564 -0.780 0.342", "Si -2.087 -1.436 0.832", "O 0.827 -0.460 -2.038", "Si 1.533 -1.909 -2.385", "O -1.639 0.491 -1.745", "Si -2.549 0.178 -3.082", "O 1.925 -0.642 2.076", "O 0.051 0.819 3.432", "O 3.091 1.114 0.322", "O -0.481 2.772 1.619", "H 0.105 2.102 0.234", "H 0.213 -0.916 0.998", "H -1.834 -2.440 1.893", "H -3.019 -0.409 1.371", "H -2.770 -2.088 -0.314", "H 2.431 -2.314 -1.277", "H 0.496 -2.951 -2.582", "H 2.316 -1.739 -3.630", "H -3.963 0.059 -2.659", "H -2.409 1.293 -4.048", "H -2.103 -1.086 -3.714", "H 2.569 -1.199 2.537", "H 2.451 -0.034 1.498", "H 0.773 0.283 3.019", "H 0.425 1.156 4.260", "H 3.478 1.899 0.738", "H 2.229 1.417 -0.046", "H -1.444 2.882 1.575", "H -0.328 2.084 2.319"], "saddle 1": ["O 1.359 -0.825 0.216", "Si 0.191 0.288 -0.145", "N -1.402 -0.225 -0.570", "Si -2.106 0.087 -2.133", "O 0.707 0.644 -1.706", "Si 1.821 0.153 -2.799", "O 0.378 1.766 0.558", "Si 0.923 3.223 0.016", "O -0.757 -2.881 2.275", "O 1.183 0.959 3.721", "O -1.193 -3.140 -0.429", "O -0.575 -0.179 1.941", "H 1.333 -1.235 1.091", "H -2.073 -0.285 0.196", "H -2.066 1.515 -2.535", "H -1.443 -0.714 -3.190", "H -3.528 -0.332 -2.046", "H 1.591 0.908 -4.055", "H 3.199 0.427 -2.318", "H 1.695 -1.300 -3.079", "H 2.310 3.118 -0.499", "H 0.901 4.150 1.172", "H 0.044 3.754 -1.053", "H -1.531 -3.212 2.754", "H -0.929 -3.090 1.324", "H 1.401 1.840 3.376", "H 0.837 1.126 4.612", "H -1.220 -2.165 -0.573", "H -0.403 -3.439 -0.904", "H 0.024 0.207 2.625", "H -0.669 -1.141 2.157"], "intermediate 1": ["O 1.397 -0.824 0.216", "Si 0.159 0.267 -0.018", "N -1.421 -0.252 -0.524", "Si -2.065 0.101 -2.102", "O 0.645 0.658 -1.615", "Si 1.767 0.185 -2.700", "O 0.380 1.789 0.610", "Si 0.909 3.192 -0.067", "O -0.783 -2.787 2.242", "O 1.156 0.873 3.719", "O -1.174 -3.157 -0.447", "O -0.481 -0.163 1.853", "H 1.444 -1.268 1.073", "H -2.126 -0.350 0.207", "H -2.024 1.538 -2.472", "H -1.391 -0.679 -3.166", "H -3.493 -0.315 -2.067", "H 1.542 0.945 -3.955", "H 3.146 0.464 -2.222", "H 1.664 -1.267 -3.005", "H 2.276 3.052 -0.627", "H 0.941 4.203 1.018", "H -0.009 3.663 -1.132", "H -1.582 -3.051 2.722", "H -0.940 -3.054 1.302", "H 1.427 1.759 3.430", "H 0.738 1.014 4.583", "H -1.214 -2.181 -0.582", "H -0.366 -3.439 -0.904", "H 0.101 0.215 2.567", "H -0.623 -1.130 2.065"], "saddle 2": ["O 1.816 -0.348 1.974", "Si 0.706 -0.161 0.722", "N 1.073 -0.255 -0.964", "Si 0.862 -1.656 -1.947", "O 0.272 -1.854 0.701", "Si -0.368 -3.093 1.525", "O 0.991 1.590 0.763", "Si 2.099 2.506 1.545", "O -2.121 1.023 -2.286", "O -2.744 -0.472 -0.273", "O -0.958 0.190 1.209", "O -0.546 2.870 -1.089", "H 1.977 -1.263 2.240", "H 1.378 0.596 -1.429", "H 1.252 -1.255 -3.331", "H -0.537 -2.152 -2.026", "H 1.728 -2.805 -1.577", "H 0.299 -3.271 2.846", "H -1.824 -2.904 1.774", "H -0.191 -4.344 0.742", "H 1.909 2.502 3.019", "H 1.926 3.903 1.068", "H 3.495 2.090 1.247", "H -1.540 1.724 -1.883", "H -2.555 0.082 -1.109", "H 0.062 3.294 -1.713", "H -2.670 -1.405 -0.533", "H -1.852 -0.188 0.498", "H -1.102 1.135 1.385", "H -2.872 1.498 -2.673", "H 0.038 2.423 -0.424"], "intermediate 2": ["O 2.118 -0.154 1.514", "Si 0.695 -0.088 0.614", "N 0.717 -0.240 -1.160", "Si 1.026 -1.787 -1.917", "O 0.467 -1.827 0.711", "Si -0.445 -2.933 1.472", "O 0.902 1.690 0.478", "Si 2.136 2.660 0.944", "O -1.693 0.640 -1.912", "O -3.082 -0.345 0.004", "O -0.798 0.154 1.398", "O -1.042 2.917 -0.953", "H 2.356 -1.054 1.775", "H 1.182 0.542 -1.626", "H 1.309 -1.479 -3.348", "H -0.164 -2.668 -1.889", "H 2.205 -2.518 -1.393", "H -0.430 -2.753 2.950", "H -1.864 -2.901 1.025", "H 0.094 -4.285 1.166", "H 2.321 2.694 2.418", "H 1.798 4.038 0.500", "H 3.429 2.285 0.313", "H -0.772 0.219 -1.668", "H -2.350 0.218 -1.243", "H -1.686 3.308 -0.342", "H -3.273 -1.293 -0.067", "H -2.306 -0.276 0.619", "H -0.957 1.089 1.595", "H -1.567 1.614 -1.602", "H -0.326 2.533 -0.377"], "saddle 3": ["O -0.533 -1.135 -1.950", "Si 0.096 -0.379 -0.589", "N 0.407 1.342 -0.568", "Si 1.862 2.043 -1.210", "O 1.766 -0.685 -0.967", "Si 2.886 -1.693 -1.567", "O -1.695 -0.032 -0.152", "Si -3.025 -0.267 -1.125", "O 0.155 -1.271 0.846", "O -2.056 0.827 2.079", "O -1.544 -1.623 2.936", "O 0.276 2.104 2.219", "H 0.105 -1.422 -2.617", "H -0.416 1.943 -0.614", "H 2.197 1.629 -2.596", "H 1.630 3.515 -1.237", "H 3.042 1.797 -0.346", "H 3.209 -2.780 -0.604", "H 4.129 -0.934 -1.856", "H 2.412 -2.326 -2.830", "H -2.908 0.471 -2.403", "H -3.290 -1.701 -1.378", "H -4.165 0.294 -0.356", "H 1.046 -1.591 1.048", "H -1.893 0.428 0.955", "H -1.228 1.360 2.271", "H -1.955 -0.019 2.604", "H -1.019 -1.748 3.742", "H -0.887 -1.601 2.194", "H 0.917 1.637 2.777", "H 0.478 1.816 1.294"], "intermediate 3": ["O -0.424 -1.027 -1.944", "Si 0.233 -0.353 -0.566", "N 0.534 1.355 -0.462", "Si 2.020 2.080 -1.006", "O 1.876 -0.712 -0.859", "Si 3.007 -1.723 -1.447", "O -1.684 0.078 -0.220", "Si -2.973 -0.172 -1.270", "O 0.095 -1.262 0.839", "O -2.161 0.962 2.122", "O -1.745 -1.663 2.827", "O 0.387 1.985 2.383", "H 0.197 -1.325 -2.623", "H -0.282 1.963 -0.516", "H 2.412 1.704 -2.388", "H 1.793 3.550 -0.986", "H 3.153 1.780 -0.099", "H 3.282 -2.828 -0.491", "H 4.262 -0.967 -1.679", "H 2.559 -2.320 -2.735", "H -2.762 0.561 -2.534", "H -3.197 -1.612 -1.511", "H -4.146 0.394 -0.560", "H 0.938 -1.640 1.129", "H -1.897 0.468 0.715", "H -1.292 1.374 2.353", "H -2.143 0.080 2.564", "H -2.451 -2.254 2.525", "H -1.112 -1.608 2.070", "H 0.954 1.407 2.917", "H 0.567 1.724 1.450"], "saddle 4": ["O -0.326 -0.723 -2.114", "Si 0.364 -0.366 -0.652", "N 0.830 1.262 -0.317", "Si 2.445 1.854 -0.601", "O 1.908 -0.986 -0.808", "Si 2.995 -2.105 -1.285", "O -1.708 0.521 -0.443", "Si -2.983 0.131 -1.443", "O -0.211 -1.293 0.607", "O -2.260 1.205 2.031", "O -2.532 -1.538 2.085", "O 0.435 1.500 2.586", "H 0.231 -1.196 -2.749", "H 0.094 1.961 -0.412", "H 2.950 1.578 -1.970", "H 2.390 3.326 -0.413", "H 3.406 1.287 0.374", "H 4.339 -1.481 -1.318", "H 2.656 -2.610 -2.642", "H 3.011 -3.249 -0.339", "H -2.790 0.742 -2.776", "H -3.151 -1.334 -1.568", "H -4.205 0.700 -0.819", "H 0.457 -1.880 0.991", "H -1.932 0.838 0.490", "H -1.342 1.370 2.355", "H -2.449 0.271 2.279", "H -2.306 -2.062 2.868", "H -1.711 -1.522 1.539", "H 0.657 1.413 1.631", "H 0.739 2.387 2.832"], "the products' complex": ["O 1.048 -0.179 1.344", "Si 0.887 -0.248 -0.278", "N 0.550 -1.880 -0.654", "Si 0.498 -2.682 -2.188", "O 2.228 0.263 -1.059", "Si 3.753 -0.103 -1.554", "O -2.578 0.030 0.286", "Si -3.128 -1.523 0.104", "O -2.273 1.048 2.703", "O 0.223 2.148 2.470", "O -0.260 0.810 -0.809", "O 0.016 3.418 0.087", "H -2.506 0.419 1.210", "H 0.328 -2.461 0.157", "H 0.742 -1.658 -3.232", "H -0.820 -3.324 -2.421", "H 1.535 -3.741 -2.300", "H 4.130 0.851 -2.622", "H 4.698 0.021 -0.418", "H 3.797 -1.489 -2.081", "H -2.993 -1.849 -1.332", "H -2.335 -2.476 0.920", "H -4.553 -1.624 0.510", "H -1.395 1.503 2.700", "H -2.919 1.738 2.914", "H 0.700 2.609 3.176", "H 0.823 0.667 1.807", "H -1.174 0.591 -0.489", "H -0.060 2.543 -0.362", "H 0.214 2.756 1.685", "H 0.822 3.820 -0.273"]}, "run_times": ["search by a learned potential (OrbMol-v2) plus a model of solvation (31 atoms): 719 s on 32 vCPUs (AMD EPYC).", "convergence of saddles, with the descents to their ends, by B3LYP-D4 in C-PCM water, in PySCF, 9 runs (31 atoms): 673 to 1,012 s each on 16 vCPUs (AMD EPYC, Intel Xeon).", "relaxation of the lowest candidates by B3LYP-D4 in C-PCM water, in PySCF, 6 runs (31 atoms): 458 to 573 s each on 16 vCPUs (AMD EPYC, Intel Xeon).", "vibrations by B3LYP-D4 in C-PCM water, in PySCF, 9 runs (31 atoms): 679 to 967 s each on 32 vCPUs (AMD EPYC, Intel Xeon).", "def2-TZVPD single points in PySCF, in four functionals in SMD water, and in ωB97M-V also in C-PCM and a vacuum, 14 runs (31 atoms): 587 to 829 s each on 8 vCPUs (AMD EPYC, Intel Xeon).", "search by a learned potential (OrbMol-v2) plus a model of solvation, 3 runs (12 to 19 atoms): 164 to 287 s each on 16 vCPUs (AMD EPYC, Intel Xeon).", "relaxation of the lowest candidates by B3LYP-D4 in C-PCM water, in PySCF (19 atoms): 233 s on 8 vCPUs (Intel Xeon).", "vibrations by B3LYP-D4 in C-PCM water, in PySCF, 2 runs (16 to 19 atoms): 174 to 247 s each on 16 vCPUs (AMD EPYC).", "relaxation of the lowest candidates by B3LYP-D4 in C-PCM water, in PySCF, 4 runs (3 to 16 atoms): 17 to 256 s each on 4 vCPUs (AMD EPYC).", "vibrations by B3LYP-D4 in C-PCM water, in PySCF, 3 runs (3 to 12 atoms): 7 to 235 s each on 4 vCPUs (AMD EPYC, Intel Xeon).", "search by a learned potential (OrbMol-v2) plus a model of solvation, 2 runs (3 to 6 atoms): 10 to 18 s each on 4 vCPUs (AMD EPYC).", "def2-TZVPD single points in PySCF, in four functionals in SMD water, and in ωB97M-V also in C-PCM and a vacuum, 5 runs (3 to 19 atoms): 18 to 361 s each on 4 vCPUs (AMD EPYC)."]}